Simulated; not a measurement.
{"formula": "PbCrO4", "space_group": "P2_1/c", "property": "relaxed structure and ground state", "method": {"name": "AM05", "program": "VASP 6.6.1", "in_general": "The crystal is relaxed with density functional theory in VASP, a plane-wave PAW code, using AM05, a GGA functional, with spin. DFT starts from a learned potential's guess (PET-MAD or PET-OMat) where that lies near the starting structure, and from the starting structure too where the guess goes far. A few collinear magnetic orders are tried wherever a moment survives, and the relaxation keeps the starting symmetry unless such an order lowers it. All this is at 0 K, for perfectly ordered crystals, without zero-point energy, spin–orbit coupling, a Hubbard U or long-range dispersion forces. VASP gives the energies, forces and stresses, and our own optimiser moves the atoms and the cell, with the stress corrected for the finite cutoff.", "caveats": ["Spin–orbit coupling, which is left out, may narrow this gap. In our tests on 186 insulators with lead, pooled over methods from PBE and r²SCAN to hybrids and G₀W₀, it took 0.3 eV off the gap in the median, and up to 1.4."]}, "structure": {"cell": {"a": 6.81, "b": 7.521, "c": 8.738, "beta": 126.53}, "sites": [["Pb", "4e", 0.1886, 0.1332, 0.2849], ["Cr", "4e", 0.3169, 0.6656, 0.2014], ["O", "4e", 0.146, 0.654, 0.6257], ["O", "4e", 0.1842, 0.5148, 0.2471], ["O", "4e", 0.3492, 0.5955, 0.037], ["O", "4e", 0.4058, 0.2099, 0.1127]], "relaxed_in": "AM05", "starting_structure": "a measured one from the Crystallography Open Database", "before_relaxation": {"space_group": "P2_1/c", "cell": {"a": 6.799, "b": 7.438, "c": 8.727, "beta": 127.11}, "sites": [["Pb", "4e", 0.1756, 0.1455, 0.2787], ["Cr", "4e", 0.3192, 0.6636, 0.2011], ["O", "4e", 0.1355, 0.6575, 0.6245], ["O", "4e", 0.1964, 0.5042, 0.2538], ["O", "4e", 0.3437, 0.5999, 0.0295], ["O", "4e", 0.396, 0.2141, 0.1141]]}}, "values": {"volume_Å3_per_atom": 14.99, "density_g_per_cm3": 5.97, "band_gap_eV": 1.86, "least_direct_gap_eV": 1.94, "magnetic_order": "none"}, "measured": ["Measured at an unlisted temperature: a = 6.799 Å, b = 7.438 Å, c = 8.727 Å and β = 127.11° (Effenberger and Pertlik, Zeitschrift für Kristallographie, 1986; COD 9015975). The relaxed volume is 2.2% larger. In the measured cell, the relaxed fractional coordinates put every atom within 0.12 Å of its measured place."], "notes_on_the_results": {"notes": ["Relaxed PbCrO₄: space group P2_1/c, 24 atoms in the primitive cell, 14.99 Å³ per atom, 5.97 g/cm³", "Neighbours: Pb has 8 O at 2.48 to 2.89 Å [1 more O at 3.24 Å]. Cr has 4 O at 1.63 to 1.66 Å [CrO₄ tetrahedron, angles 105 to 112°]. O1 has 1 Cr at 1.65 Å and 2 Pb at 2.49 and 2.89 Å. O2 has 1 Cr at 1.64 Å and 2 Pb at 2.54 and 2.89 Å. O3 has 1 Cr at 1.66 Å and 2 Pb at 2.48 and 2.56 Å. O4 has 1 Cr at 1.63 Å and 2 Pb at 2.60 and 2.73 Å. The shortest Pb–Cr distance is 3.31 Å.", "Elemental O couldn't be calculated in AM05, so there is no formation energy.", "Magnetism: no moments survive from a start with parallel spins.", "Band gap (AM05): 1.86 eV, indirect, from a point near k = (0.46, 0, −0.31) to the zone-boundary point k = (0.5, 0, 0). The least direct gap is 1.94 eV, at a point near k = (0.49, 0.02, −0.18). Spin–orbit coupling, which is left out, may narrow this gap. In our tests on 186 insulators with lead, pooled over methods from PBE and r²SCAN to hybrids and G₀W₀, it took 0.3 eV off the gap in the median, and up to 1.4. Here k is in the reciprocal axes of the conventional cell."]}, "run_times": {"this_calculation": ["The learned potential PET-OMat, first guess at the structure, which DFT may not use (24 atoms): 9 s on 4 vCPUs (AMD EPYC).", "VASP, AM05 single point, 2 runs (24 atoms): 77 s (16 k-points, spin-polarised, light settings) and 3.8 min (60 k-points) on 32 vCPUs (Intel Xeon).", "The learned potential PET-OMat, finite-difference Hessian to precondition DFT's relaxation (24 atoms): 11 s on 4 vCPUs (Intel Xeon).", "VASP, AM05 relaxation (24 atoms, 16 k-points, 5 steps): 5.9 min on 32 vCPUs (AMD EPYC).", "VASP, AM05 single point with band energies (24 atoms, 36 k-points, bands at 174 k-points): 12 min on 32 vCPUs (AMD EPYC).", "Together these used 12 vCPU-hours."]}}